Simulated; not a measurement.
{"formula": "PbSe", "space_group": "Cmcm", "property": "point defect", "of": {"defect": "Pb vacancy"}, "method": {"name": "HSE06 supercell at one k-point, with the atoms held where r²SCAN+rVV10 left them after a search in PBEsol, and corrected for its size", "program": "VASP 6.6.1, with our DFT code for the band gap and the permittivities, our DFT code for the step to the valence-band top, and pydefect 0.10.1 for the correction", "known_error": "This sort of defect wasn't checked systematically, but donors' levels deeper than 0.1 eV were 0.3 eV from measured ones on average, and anion vacancies' 0.5 eV. Any check of this hybrid's levels against measurement, here or in the notes, used r²SCAN's step from the supercell's highest filled level to the valence-band top. None was repeated with the hybrid's own step, which is used here. That step is calculated in our DFT code, and is taken to be the same in VASP."}, "notes": ["At a charge of 0 or above, the vacancy's holes can bond the anions around it in many ways. So further starting structures brought those anions together, or moved one towards the empty site. The most promising new structures, if any, were also relaxed in r²SCAN+rVV10, and count where it finds them clearly lower. A still lower one isn't ruled out.", "Only the nearest neighbours are listed, so longer bonds may be left out.", "The remaining notes are on the crystal's structure and ground state.", "A real form can lie above another if it is made at high pressure or temperature. DFT can also misrank two forms, as r²SCAN puts rutile above anatase, and hcp Co above bcc.", "Without spin–orbit coupling, the gap in r²SCAN+rVV10 of a compound of Pb, Bi or Po can be far wider than the real one, as it is in PbTe and Bi₂Te₃.", "With spin–orbit coupling a gap in r²SCAN+rVV10 is usually too narrow, so it needn't be nearer the real one than the gap without."], "values": {"host_band_gap_eV": 1.33, "stable_charges": [2, 0, -2], "transition_levels": [{"charges": "+2/0", "above_valence_band_eV": 0.34, "below_conduction_band_eV": 0.99}, {"charges": "0/-2", "above_valence_band_eV": 0.37, "below_conduction_band_eV": 0.96}]}, "structure": {"cell": {"a": 4.276, "b": 11.998, "c": 4.431}, "sites": [["Pb", "4c", 0, 0.1284, 0.25], ["Se", "4c", 0, 0.3624, 0.25]], "relaxed_in": "r²SCAN+rVV10", "starting_structure": "a calculated one from the Materials Project"}, "ground_state": {"method": "r²SCAN+rVV10", "program": "our DFT code", "energy_above_hull_meV_per_atom": 35, "magnetic_order": "none"}, "notes_on_the_results": {"notes": ["Charges from +2 to −2 were calculated, in a supercell of 48 atoms whose images lie 12.0 Å apart. There, at one mean-value k-point, away from Γ, VASP relaxed 30 defect structures with PBEsol, and then, with r²SCAN+rVV10, the best at each charge that the defect held. A relaxation stops, often at its first step in the second functional, once it is predicted to gain under 4 meV more in the first or 8 meV in the second, and that gain is counted. One that runs out of steps may have up to 50 meV left. The size correction (after Kumagai and Oba) uses a static permittivity taken as 18 to over 200 by axis. In our DFT code's perturbation theory with r²SCAN a polar vibration is too near zero in frequency to fix the permittivity, and that vibration is taken as real and very soft.", "VASP then ran HSE06 on four of the defect's structures and on the perfect cell, with the atoms held. Those are the states that were stable in r²SCAN or might become so, and the hybrid hasn't tested any other charge. The valence-band top is the perfect cell's highest level, moved by HSE06's own step from its k-point to the true top, and the gap of 1.3 eV is HSE06's by our DFT code. These values leave out spin–orbit coupling, which narrows the ground state's gap by 0.47 eV. The step from the perfect cell's highest filled level to the valence-band top is 0.35 eV, by two HSE06 runs in our DFT code on r²SCAN+rVV10's structures: the perfect supercell at its one k-point, and the crystal's own cell on a k-mesh. Having only one k-point shifts that level, usually downwards through the exact exchange, and counting the step from it cancels that error.", "A hybrid can put a charge's structures and spins in another order than r²SCAN+rVV10 does, and tends to favour bonds between anions. So any other one that r²SCAN+rVV10 had relaxed was to be repeated too, if by r²SCAN+rVV10's differences of energy it would come within 0.2 eV of being stable in HSE06, or within 0.8 eV where it has more such bonds than r²SCAN+rVV10's choice. That added one run, at a charge of +2, but that changes none of the stable states.", "As the Fermi level rises through the gap, the defect's charge goes from +2 to 0, then −2. (+2/0) lies 0.34 eV above the valence-band top and 0.99 eV below the conduction-band bottom. It takes more than one electron at once (negative U), and there the charge +1 lies 0.55 eV higher. (0/−2) lies 0.37 eV above the valence-band top and 0.96 eV below the conduction-band bottom. It takes more than one electron at once (negative U), and there the charge −1 lies 0.36 eV higher by a hydrogen-like estimate.", "Counting from the valence-band top, the study from r²SCAN+rVV10's energies, in the same gap, has (+2/−2) at 0.29 eV.", "At a charge of −2, its 5 nearest Se (at first 2.81 to 3.08 Å away) move about 0.05 Å outwards. At a charge of 0, one Se atom nearby moves 1.1 Å towards the site, and then has 1 Se at 2.40 Å and 1 Pb at 2.90 Å, while one other Se atom moves 0.6 Å towards the site. At a charge of +2, one Se atom nearby moves 2.5 Å, into the empty site, and then has 2 Se at 2.43 Å.", "The remaining notes are on the crystal's structure and ground state.", "The crystal lies 35 meV per atom above another structure of this formula, a measured one (COD 9011360) in space group Fm-3m."]}, "run_times": {"this_property": ["Our DFT code, r²SCAN single point, 2 runs (4 atoms): 4 s (72 k-points) and 9 s (420 k-points) on 4 vCPUs (Intel Xeon 6975P-C).", "Our DFT code, r²SCAN single point with band energies, 3 runs (4 atoms): from 5 s (72 k-points, bands at 40 k-points) to 11 s (72 k-points, bands at 104 k-points) on 4 vCPUs, summing to 24 s.", "Our DFT code, HSE06 single point with band energies (4 atoms, 144 k-points, bands at 8 k-points): 1.8 min on 16 vCPUs (Intel Xeon).", "Our DFT code, r²SCAN DFPT Γ-point phonons, permittivity and Born charges with their ground state (4 atoms, 200 k-points, 1,890-point k-mesh for the density and further k-points of its own for the field's response): 3.3 min on 16 vCPUs (Intel Xeon).", "Our DFT code, r²SCAN DFPT Γ-point phonons with their ground state (4 atoms, 864 k-points): 37 s on 16 vCPUs (AMD EPYC).", "pydefect, finite-size charge corrections, 30 runs: 2 to 6 s each on 4 vCPUs (AMD EPYC), summing to 1.7 min.", "Our DFT code, HSE06 single point of the perfect supercell for the step to the valence-band top (48 atoms, 1 k-point): 30 s on 16 vCPUs (Intel Xeon).", "Our DFT code, HSE06 single point with band edges for the step to the valence-band top (4 atoms, 180 k-points): 16 s on 16 vCPUs (Intel Xeon).", "Its runs, timed or not, include those on the perfect crystal, and the semilocal search for the defect's structures."]}}